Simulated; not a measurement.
{"title": "A matched pair for the selective deposition of Mo: MoCp₂H₂, with no inhibitor, on Mo(110) and on Si₃N₄", "precursor": "MoCp₂H₂ [bis(cyclopentadienyl)dihydridomolybdenum]", "co-reactant": "H₂ [hydrogen]", "series": ["Selective deposition: each precursor, with no inhibitor, on two surfaces. The first is bare Mo(110), and the second is amorphous Si₃N₄ with 4.3 NH₂ and 4.3 NH per nm²", "Selective deposition: MoCp₂H₂ [bis(cyclopentadienyl)dihydridomolybdenum], with no inhibitor, on two surfaces. The first is bare Mo(110), and the second is each member in turn"], "method": "Plane-wave PAW DFT, on periodic slabs. Learned potentials quenched any glass and proposed the poses and paths, and r²SCAN+rVV10 refined the lowest, so it gives the structures, bond lengths and charges. The other functionals' energies are single points on those structures, with hybrids only where the slab has a gap. A lower pose or path may exist, and only a few sorts of first reaction were searched.", "known_errors": "Such calculations failed our test of whether they predict a measured selectivity. A kinetic rule, which we fixed beforehand, turned their energies into a call of growth on one surface, on the other, or with no selectivity. It was right for 22 of 50 published cases (44%), where always saying “no selectivity” is right for 25. Of the 25 selective cases it got 6 and had 3 backwards, and it called 9 of the other 25 selective. Where all the functionals agreed it was right for 19 of 38. On 24 further cases it got 11, as does that same guess. This tests the slabs, the energies and that rule together, and says nothing of any one energy's accuracy. The simpler comparisons of rates that are given here weren't tested themselves, and neither they nor the methods' agreement should be read as a forecast of whether or where a film grows. Each surface is one small, ideal patch, which is taken to stay as it is. A rate is that of the most reactive site that was found, however scarce, so a face with few such sites can seem as reactive as one with many. Steps, grain boundaries, dirt, later reactions, the precursor's decomposition in the gas and the growth of nuclei are left out, so a ratio of first steps' rates isn't a film's selectivity. This method's transition states missed our check against measurements: r²SCAN+rVV10 put 18 of 19, mostly of small molecules on silicon and metals, lower against the gas than experiments do, and was off by 0.38 eV on average (76% of their mean size, or 3.7 decades in a rate at 250 °C), and rev-vdW-DF2 by 0.30 eV (59%). A second check judged r²SCAN+rVV10's mean errors by pass marks that we fixed beforehand. Its measurements are mostly of small molecules, and its desorptions mostly of weakly bound ones, near 200 K. The 55 free-energy barriers to desorption from metals were 22% off, mostly too high, which passes, but is no better than guessing one value for all (rev-vdW-DF2 was 30% off, mostly too low, and misses). Without Au and Ag r²SCAN+rVV10's error is 32%, which would miss. The 31 on bare oxides and graphite were 18% off, which passes (rev-vdW-DF2 was 29% off, and misses). The 20 prefactors of desorption were 1.5 decades off, mostly too high, which only just passes, but is no better than guessing one value for all. The 16 free-energy barriers to a first reaction on metals were 26% off, mostly too low, which misses (rev-vdW-DF2 was 26% off, mostly too low, and misses). The 14 free-energy barriers to a layer's decomposition on metals were 51% off, mostly too high, which misses, and is no better than guessing one value for all (rev-vdW-DF2 was 50% off, and misses). The worst was four times too high, in a perfect layer that left its fragments no free site, and 3 more layers gave no value. The 10 chances that a precursor reacts at a collision were 4.2 decades off, too high in 8, which misses, and is no better than guessing one value for all (rev-vdW-DF2 was 4.0 decades off, too high in 8, and misses). About half of those references are our estimates from the dose that saturates a face, whereas the calculation is for its best site. The 12 chances that H₂ or CH₄ reacts at a collision with a metal were 1.6 decades off, too high in 12, which passes (rev-vdW-DF2 was 1.0 decades off, too high in 10, and passes). The 43 full layers' densities were 27% off, which misses. On metals the outcome was right for 42 of 43 molecules that react on heating, and 18 of 27 that leave whole, which misses. Another 5 of its slowest cases hadn't ended. No rate was checked for a precursor of Mo, Ru or Hf, on a native oxide, or for any precursor on a layer. The Si₃N₄ slab isn't in its lowest form. The values here count from the slab as it was prepared, unless they say otherwise.", "definitions": "Energies are electronic ones, in eV, with no zero-point term. A binding energy, a top and a reaction energy count from the surface and the molecule apart, and are negative where they lie lower. A reaction's top is its highest saddle, or what stands in for one, and its products may lie higher still. Its barrier is that top above the whole molecule's bound state, as it's given. No barrier was searched between that state and the gas or a path's start, so the desorption barrier is taken as the binding's size. A reaction's values are those of the site where its path was followed, and its product may lie lower at another. A table of the fastest reaction's rates takes each method's own fastest at each temperature. A star marks what is bound to the surface, and ·H a molecule or ligand that has taken up a hydrogen.", "rates": {"about": "Rates are by transition-state theory, from each named method's energies on r²SCAN+rVV10's structures, with a value for each temperature. The spread is the range of the methods' logarithms. rev-vdW-DF2 and optB88-vdW are close kin, so their agreement shows little. Gases are ideal, with their translation, rigid rotation, symmetry number and spin. Calculated vibrations are r²SCAN+rVV10's harmonic ones, of the whole molecule and of the surface's light atoms that it engages. A small imaginary one counts as real, and any under 50 cm⁻¹ is raised to that. Estimated vibrations come from a rule of ours, which turns a gas's rigid motions into soft vibrations and is fitted to calculated ones, so their prefactors are only typical ones. On 919 calculated states, most of them outside that fit, it misses the free energy's thermal part by 12% on average (about 13-fold in a rate at 280 °C), and by far more with bulky ligands, so it's shifted to match a like calculated state where there is one. Where H₂ meets a precursor's fragment, the estimate for a top or an added product is instead the median of the like calculated ones, which misses those by 7% on average. Every site is taken to cover 0.2 nm², to match the calculated one, to ignore its neighbours and to trap each molecule that strikes it while it's empty. Desorption follows from that by detailed balance. “At once” marks a constant over kT/h, about 10¹³ s⁻¹, where this theory fails and no spread is given. A reaction's rate is how fast an unreacted site is converted for good, if that were its only reaction. A product can fall back until its by-product leaves, or until a further step uses it up, which is assumed to take a second. Only the time that a site spends unreacted is counted, so a rate can exceed that step's. An H atom that splits off an arriving molecule on a metal is assumed not to return. The rate includes the wait for a molecule, so it can't exceed the collisions, and methods that all reach that limit may still differ on the barrier. Tunnelling, other conformers and a weakly bound molecule's free gliding are left out, so the spread isn't the whole error. These are single steps on an ideal face, and not rates of growth.", "celsius": [150, 250, 350], "pressures_Pa": {"precursor": 10, "co-reactant": 100}}, "surfaces": {"Mo(110)": {"is": "bare Mo(110)", "work_function_eV": {"r²SCAN+rVV10": 4.74}}, "Si₃N₄": {"is": "amorphous Si₃N₄ with 4.3 NH₂ and 4.3 NH per nm²", "note": "This is one patch of 1.2 nm² of one glass, whose sites differ from each other and from other patches'. Its top has tetrahedra that share an edge, which may be unusually reactive.", "slab's_band_edges_from_the_vacuum_eV": {"r²SCAN+rVV10": {"highest_filled": -4.53, "lowest_empty": -0.76}, "HSE06-D3(BJ)": {"highest_filled": -5.15, "lowest_empty": -0.75}}}}, "precursor_on_the_clean_surfaces": {"Mo(110)": {"cell": "1.12 nm², 64 atoms before the gas, 3×3 k-points and 510 eV", "doubts": ["Some of these results are doubtful; see the notes after them."], "whole_molecule": {"held_by": "4 bonds between its Mo and the face's Mo, 7 bonds between its C and the face's Mo and 2 bonds between its H and the face's Mo", "shortest_distances_Å": {"its Mo to the face's Mo": 2.64, "its C to the face's Mo": 2.18, "its H to the face's Mo": 1.93}, "its_most_stretched_bond": "Mo–C, by 85%", "bader_charge_of_the_bound_molecule_e": -1.65, "binding_energy_eV": {"r²SCAN+rVV10": -3.6, "rev-vdW-DF2": -3.22, "optB88-vdW": -3.04, "spread": "0.56 eV (16%)"}, "vibrations": "calculated", "desorption": {"log10_prefactor_per_second_at_250_C": 18.3, "log10_rate_constant_per_second": {"r²SCAN+rVV10": [-25.8, -17.3, -11.6], "rev-vdW-DF2": [-21.2, -13.6, -8.5], "optB88-vdW": [-19.2, -12.0, -7.1], "spread": [6.6, 5.3, 4.5]}}}, "fastest_reaction_by_r²SCAN+rVV10_at_250_C": {"equation": "MoCp₂H₂ → MoH(C₅H₅)₂* + H*", "doubts": ["Some of these results are doubtful; see the notes after them."], "sort": "scission of its Mo–H bond", "lengths_at_its_top_Å": {"Mo–H, parting": 1.85}, "bader_charge_of_the_gas's_atoms_at_its_end_e": -1.76, "top_eV": {"r²SCAN+rVV10": -3.27, "rev-vdW-DF2": -2.91, "optB88-vdW": -2.75, "spread": "0.52 eV (16%)"}, "reaction_energy_eV": {"r²SCAN+rVV10": -4.38, "rev-vdW-DF2": -3.92, "optB88-vdW": -3.73, "spread": "0.65 eV (15%)"}, "vibrations": "calculated", "log10_prefactor_per_second_at_250_C": 12.9, "notes_on_the_results": {"doubts": ["Another proposed path, which might be lower, came to nothing in DFT.", "Its saddle is very loose, or another motion's."]}}, "log10_rate_of_the_fastest_reaction_per_site_per_second": {"r²SCAN+rVV10": [4.2, 4.2, 4.1], "rev-vdW-DF2": [4.2, 4.2, 4.1], "optB88-vdW": [4.2, 4.2, 4.1], "spread": [0.0, 0.0, 0.0]}, "other_reactions": [{"equation": "MoCp₂H₂ → C₁₀H₁₁Mo* + H*, by C–H scission", "r²SCAN+rVV10": {"top_eV": -3.1, "reaction_energy_eV": -3.77}}], "notes_on_the_results": {"doubts": ["The bound molecule has a bond far longer than in the gas (Mo–C, by 85%), so it's only loosely called whole. Its binding, and the barriers that count from it, are those of a molecule that has already opened or partly come apart."]}}, "Si₃N₄": {"cell": "1.16 nm², 105 atoms before the gas, 1×1 k-points and 510 eV", "whole_molecule": {"held_by": "1 dihydrogen bond between its H and the face's H", "shortest_distances_Å": {"its H to the face's H": 1.98}, "bader_charge_of_the_bound_molecule_e": 0.03, "binding_energy_eV": {"r²SCAN+rVV10": -0.87, "rev-vdW-DF2": -0.76, "optB88-vdW": -0.96, "HSE06-D3(BJ)": -0.99, "ωB97M-V": -0.96, "spread": "0.23 eV (26%)"}, "vibrations": "calculated", "desorption": {"log10_prefactor_per_second_at_250_C": 17.2, "log10_rate_constant_per_second": {"r²SCAN+rVV10": [8.2, 9.9, 11.1], "rev-vdW-DF2": [9.5, 11.0, 11.9], "optB88-vdW": [7.1, 9.1, 10.4], "HSE06-D3(BJ)": [6.7, 8.7, 10.1], "ωB97M-V": [7.1, 9.1, 10.3], "spread": [2.8, 2.3, 1.8]}}}, "fastest_reaction_by_r²SCAN+rVV10_at_250_C": {"equation": "N–H* + MoCp₂H₂ → N–MoH₂(C₅H₅)* + CpH", "sort": "exchange of its C₅H₅ with the face's N–H", "lengths_at_its_top_Å": {"N–H, parting": 1.36, "H–C, forming": 1.33, "Mo–N, forming": 2.17}, "top_eV": {"r²SCAN+rVV10": 1.4, "rev-vdW-DF2": 1.36, "optB88-vdW": 1.12, "HSE06-D3(BJ)": 1.42, "ωB97M-V": 1.79, "spread": "0.67 eV (48%)"}, "reaction_energy_with_the_by_product_in_the_gas_eV": {"r²SCAN+rVV10": 1.8, "rev-vdW-DF2": 1.73, "optB88-vdW": 1.5, "HSE06-D3(BJ)": 1.7, "ωB97M-V": 1.82, "spread": "0.32 eV (18%)"}, "the_same_with_the_product_settled_to_a_lower_form_which_the_rates_do_not_use_eV": {"r²SCAN+rVV10": 1.36, "rev-vdW-DF2": 1.35, "optB88-vdW": 1.15, "HSE06-D3(BJ)": 1.21, "ωB97M-V": 1.31, "spread": "0.21 eV (15%)"}, "desorption_barrier_of_the_by_product_eV": {"r²SCAN+rVV10": 1.24, "rev-vdW-DF2": 1.16, "optB88-vdW": 1.24, "HSE06-D3(BJ)": 1.14, "ωB97M-V": 1.03, "spread": "0.21 eV (17%)"}, "vibrations": "calculated", "log10_prefactor_per_second_at_250_C": 11.7}, "log10_rate_of_the_fastest_reaction_per_site_per_second": {"r²SCAN+rVV10": [-17.6, -14.6, -12.5], "rev-vdW-DF2": [-17.1, -14.1, -12.1], "optB88-vdW": [-14.3, -11.9, -10.2], "HSE06-D3(BJ)": [-17.9, -14.8, -12.6], "ωB97M-V": [-22.2, -18.3, -15.6], "spread": [7.9, 6.4, 5.4]}, "other_reactions": [{"equation": "N–H* + MoCp₂H₂ → N–MoH(C₅H₅)₂* + H₂", "r²SCAN+rVV10": {"top_eV": 1.82, "reaction_energy_with_the_by_product_in_the_gas_eV": -0.03}}]}}, "co_reactant_on_the_clean_surface": {"Mo(110)": {"cell": "1.12 nm², 64 atoms before the gas, 3×3 k-points and 510 eV", "whole_molecule": {"held_by": "2 bonds between its H and the face's Mo", "shortest_distances_Å": {"its H to the face's Mo": 1.88}, "its_most_stretched_bond": "H–H, by 17%", "bader_charge_of_the_bound_molecule_e": -0.17, "binding_energy_eV": {"r²SCAN+rVV10": -0.5, "rev-vdW-DF2": -0.4, "optB88-vdW": -0.35, "spread": "0.15 eV (30%)"}, "vibrations": "calculated", "desorption": {"log10_prefactor_per_second_at_250_C": 14.5, "log10_rate_constant_per_second": {"r²SCAN+rVV10": [9.2, 10.2, 10.9], "rev-vdW-DF2": [10.3, 11.1, 11.7], "optB88-vdW": [10.9, 11.6, 12.1], "spread": [1.7, 1.4, 1.2]}}}, "fastest_reaction_by_r²SCAN+rVV10_at_250_C": {"equation": "H₂ → H* + H*", "sort": "scission of its H–H bond", "lengths_at_its_top_Å": {"H–H, parting": 1.06}, "bader_charge_of_the_gas's_atoms_at_its_end_e": -0.98, "barrier_eV": {"r²SCAN+rVV10": 0.05, "rev-vdW-DF2": 0.07, "optB88-vdW": 0.08, "spread": "0.03 eV"}, "top_eV": {"r²SCAN+rVV10": -0.45, "rev-vdW-DF2": -0.34, "optB88-vdW": -0.27, "spread": "0.18 eV (40%)"}, "reaction_energy_eV": {"r²SCAN+rVV10": -1.62, "rev-vdW-DF2": -1.41, "optB88-vdW": -1.33, "spread": "0.29 eV (18%)"}, "vibrations": "calculated"}, "log10_rate_of_the_fastest_reaction_per_site_per_second": {"r²SCAN+rVV10": [6.3, 6.2, 6.2], "rev-vdW-DF2": [6.3, 6.2, 6.1], "optB88-vdW": [6.2, 6.2, 6.1], "spread": [0.1, 0.0, 0.1]}}}, "co_reactant_on_what_the_precursor_leaves_at_250_C": {"Si₃N₄": {"the_fragment": "It's the product of N–H* + MoCp₂H₂ → N–MoH₂(C₅H₅)* + CpH. The fragment is taken as given. By r²SCAN+rVV10 at 250 °C and 10 Pa it forms at 10^-14.6 s⁻¹ for each site. An atom that is called the face's may be the fragment's.", "cell": "1.16 nm², 117 atoms before the gas, 1×1 k-points and 510 eV", "doubts": ["Some of these results are doubtful; see the notes after them."], "whole_molecule": {"held_by": "2 bonds between its H and the face's Mo", "shortest_distances_Å": {"its H to the face's Mo": 1.82}, "its_most_stretched_bond": "H–H, by 19%", "bader_charge_of_the_bound_molecule_e": -0.14, "binding_energy_eV": {"r²SCAN+rVV10": -0.22, "rev-vdW-DF2": -0.19, "optB88-vdW": -0.19, "HSE06-D3(BJ)": -0.21, "ωB97M-V": -0.14, "spread": "0.08 eV (36%)"}, "vibrations": "calculated", "desorption": {"log10_rate_constant_per_second": {"r²SCAN+rVV10": ["at once", "at once", "at once"], "rev-vdW-DF2": ["at once", "at once", "at once"], "optB88-vdW": ["at once", "at once", "at once"], "HSE06-D3(BJ)": ["at once", "at once", "at once"], "ωB97M-V": ["at once", "at once", "at once"]}}}, "fastest_reaction_by_r²SCAN+rVV10_at_250_C": {"equation": "MoH₂(C₅H₅)* + H₂ → MoH₃(C₅H₅)* + H*, with that H on an atom that held the fragment", "doubts": ["Some of these results are doubtful; see the notes after them."], "sort": "scission of its H–H bond across the fragment's bond to the face", "lengths_at_its_top_Å": {"H–H, parting": 0.98, "H–N, forming": 1.38, "Mo–H, forming": 1.9}, "bader_charge_of_the_gas's_atoms_at_its_end_e": -0.03, "barrier_eV": {"r²SCAN+rVV10": 0.77, "rev-vdW-DF2": 0.76, "optB88-vdW": 0.82, "HSE06-D3(BJ)": 0.73, "ωB97M-V": 0.78, "spread": "0.09 eV (12%)"}, "top_eV": {"r²SCAN+rVV10": 0.55, "rev-vdW-DF2": 0.57, "optB88-vdW": 0.63, "HSE06-D3(BJ)": 0.52, "ωB97M-V": 0.64, "spread": "0.12 eV (22%)"}, "reaction_energy_eV": {"r²SCAN+rVV10": -0.09, "rev-vdW-DF2": -0.03, "optB88-vdW": -0.01, "HSE06-D3(BJ)": -0.16, "ωB97M-V": -0.16, "spread": "0.15 eV"}, "vibrations": "calculated", "log10_prefactor_per_second_at_250_C": 13.2, "notes_on_the_results": {"doubts": ["By r²SCAN+rVV10 at 250 °C its product mostly falls back, so its rate rests on the assumed further step, and would be higher if that is quicker."]}}, "log10_rate_of_the_fastest_reaction_per_site_per_second": {"r²SCAN+rVV10": [-10.4, -10.3, -10.2], "rev-vdW-DF2": [-11.2, -10.9, -9.6], "optB88-vdW": [-11.4, -11.1, -9.9], "HSE06-D3(BJ)": [-9.7, -9.7, -9.7], "ωB97M-V": [-9.6, -9.6, -9.7], "spread": [1.8, 1.5, 0.6]}, "other_reactions": [{"equation": "MoH₂(C₅H₅)* + H₂ → MoH₃* + CpH", "doubts": ["Some of these results are doubtful; see the notes after them."], "r²SCAN+rVV10": {"top_eV": 0.39, "reaction_energy_with_the_by_product_in_the_gas_eV": 2.35, "the_same_with_the_product_settled_to_a_lower_form_which_the_rates_do_not_use_eV": 2.17}, "notes_on_the_results": {"doubts": ["At 250 °C its product mostly falls back.", "Another proposed path, which might be lower, came to nothing in DFT."]}}], "notes_on_the_results": {"doubts": ["The face has rearranged under the bound molecule, in that 1 of its Mo–N bonds parted. The binding includes that, and no barrier to it was searched for.", "D3's coefficients for Mo switch near these structures, by a step of about 0.14 eV for each such atom, so HSE06-D3(BJ)'s values are less sure."]}}}, "comparison": {"about": "These are calculated steps on ideal slabs, and no forecast of whether or where a film grows, even where the methods agree. A rule that we built on such steps called 22 of 50 published cases of selective deposition rightly (44%), where always saying “no selectivity” gets 25. What follows comes from the same states as the rates above. The precursor's uptake is how often an empty site gains it for at least a second. Where the bound molecule stays that long, every collision is assumed to count, less any that a calculated saddle before that state turns back. Otherwise it's the collisions times the chance of its likeliest reaction that leaves its central atom there. It has a range where a product can fall back or carry that atom off, or where the whole molecule, if it ignored its neighbours, would fill most sites but leaves within a second, as the further step that uses that state up takes a second or no time. Where r²SCAN+rVV10 has a by-product leave within that second, its calculated exit is the further step, and gives no range.", "log10_of_the_precursor's_uptake_on_Mo(110)_over_that_on_Si₃N₄": {"r²SCAN+rVV10": [21.8, 18.7, 16.6], "rev-vdW-DF2": [21.3, 18.3, 16.2], "optB88-vdW": [18.5, 16.1, 14.3], "spread": [3.3, 2.6, 2.3]}, "at_250_C": "By r²SCAN+rVV10, on Mo(110) the precursor binds by 3.6 eV and stays, and is assumed to be taken up at every collision, which is an upper limit, as any barrier on its way in is left out. On Mo(110) its bound state already has a bond far longer than in the gas, and so is partly reacted. On Si₃N₄ the precursor is taken up by reacting (N–H* + MoCp₂H₂ → N–MoH₂(C₅H₅)* + CpH), at under 10^-10 s⁻¹. Its calculated uptake is at least tenfold faster on Mo(110) by all 3 methods."}, "run_times": {"about": "Measured hours of all the calculations that this pair draws on, most of which other records share. A card is a GPU.", "programs": ["dft", "dft", "PET-MAD-S 1.6.0", "simple-dftd3 1.7"], "r²SCAN+rVV10": {"core_hours": 845.25, "card_hours": 0.19}, "rev-vdW-DF2": {"core_hours": 66.25}, "optB88-vdW": {"core_hours": 45.38}, "HSE06-D3(BJ)": {"core_hours": 48.31}, "ωB97M-V": {"core_hours": 193.61, "card_hours": 0.01}, "searches, and other runs": {"core_hours": 239.69, "card_hours": 0.19}}}